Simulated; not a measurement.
{"formula": "Ca4Sb6O19", "space_group": "I23", "property": "spin–orbit splittings at the band edges", "method": {"name": "r²SCAN with spin–orbit coupling", "program": "dft", "known_error": "In our tests on 11 semiconductors with no atom heavier than tellurium, r²SCAN's split-off energies were typically 5% under the measured ones (in Carrier and Wei, arXiv:cond-mat/0403409), while its gaps are usually too narrow, and its spin splittings have had only one test against measurement (Sakano et al., arXiv:1205.3005)."}, "notes": ["The bands, and so the gap, were made self-consistent with spin–orbit coupling, with no atom moved.", "The remaining notes are on the crystal's structure and ground state.", "The gap in r²SCAN is typically 20 to 30% too narrow, by our tests."], "values": {"r²SCAN_gap_without_the_coupling_eV": 3.12, "r²SCAN_gap_with_the_coupling_eV": 3.13, "valence_top_at": "Γ", "conduction_bottom_at": "Γ", "valence_spin_splitting_meV": 0, "valence_spin_splitting_coefficient_α_eV_Å": "under 0.05", "conduction_spin_splitting_meV": 0, "conduction_spin_splitting_coefficient_α_eV_Å": "under 0.05"}, "structure": {"cell": {"a": 9.244}, "sites": [["Ca", "8c", 0.1408, 0.1408, 0.1408], ["Sb", "12e", 0.1647, 0.5, 0], ["O", "2a", 0, 0, 0], ["O", "12d", 0.3581, 0, 0], ["O", "24f", 0.0114, 0.2863, 0.3273]], "relaxed_in": "r²SCAN", "starting_structure": "a calculated one from the Alexandria database"}, "ground_state": {"method": "r²SCAN", "program": "dft", "energy_above_hull_meV_per_atom": 73, "magnetic_order": "none"}, "notes_on_the_results": {"notes": ["Without the coupling, neither edge is a threefold level that lies clear of the other bands, so no split-off energy is given.", "Spins at the valence edge: the band's two branches lie within 1 meV of each other. Near Γ they have no splitting that is linear in k, or one with a coefficient under 0.05 eV Å.", "Spins at the conduction edge: the band's two branches lie within 1 meV of each other. Near Γ they have no splitting that is linear in k, or one with a coefficient under 0.05 eV Å."]}, "run_times": {"this_property": ["r²SCAN+SOC single point with band energies (29 atoms, 3×3×3 k-mesh, with a search for the band edges over many further k-points): 51 s on 16 vCPUs (AMD EPYC)."]}}